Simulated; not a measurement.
{"title": "Co-reactant's ligand exchange, on β-Si₃N₄(0001) with 6.0 NH₂ and 6.0 NH per nm²: first AlCl₃ monomer binds at N–H and loses Cl as HCl; and in this step NH₃ replaces the grafted group's Cl with NH₂, releasing HCl, helped by one NH₃ from the gas, which leaves bound to the hydrogen halide", "sort": "co-reactant's ligand exchange", "process": "Steps of this sort occur in a co-reactant's half-cycle of atomic layer deposition. These molecules and this surface are one of many combinations that were calculated for comparison, and need not be a working process.", "equation": "N–AlCl₂* + NH₃ + NH₃ → N–AlCl(NH₂)* + NH₃·HCl", "notation": "A star marks what is bound to the surface. The atoms before a grafted atom count the surface's hydrogens that its ligands have taken, and it may be bonded to more. Energies from the gas include the helping molecule's own adsorption.", "surface": "β-Si₃N₄(0001) with 6.0 NH₂ and 6.0 NH per nm², carrying the product of N–H* + AlCl₃ → N–AlCl₂* + HCl. Its Al atom is bonded to one N and two NH₂ of the face's own", "molecules": ["AlCl₃, aluminium trichloride", "NH₃, ammonia"], "series": [{"series": "on several surfaces: first AlCl₃ monomer binds at X–H and loses Cl as HCl; and in this step NH₃ replaces the grafted group's Cl with NH₂, releasing HCl, helped by one NH₃ from the gas, which leaves bound to the hydrogen halide", "what_changes": "the surface", "here": "β-Si₃N₄(0001) with 6.0 NH₂ and 6.0 NH per nm²"}, {"series": "on β-Si₃N₄(0001) with 6.0 NH₂ and 6.0 NH per nm²: first MCl₃ binds at N–H and loses Cl as HCl; and in this step NH₃ replaces the grafted group's Cl with NH₂, releasing HCl, helped by one NH₃ from the gas, which leaves bound to the hydrogen halide", "what_changes": "the central atom M", "here": "Al"}, {"series": "on β-Si₃N₄(0001) with 6.0 NH₂ and 6.0 NH per nm²: first AlCl₃ monomer binds at N–H and loses Cl as HCl; and in this step NH₃ replaces the grafted group's Cl with NH₂, releasing HCl, with or without a helper, whose own adsorption counts in energies from the gas", "what_changes": "the helping molecule", "here": "one NH₃ from the gas, which leaves bound to the hydrogen halide"}], "method": {"slab": "The slab was cut from the bulk crystal, with five atomic planes. Its lowest layers are held at the bulk's places, and their cut bonds are capped with H. Its top was annealed with the learned potential PET-MAD-S 1.6, and r²SCAN+rVV10 then chose among several forms. The cell has r²SCAN+rVV10's own lattice constants. The crystal's own narrow channels run straight through the slab, to its held back. For this record DFT relaxed all but the 60 held atoms of the slab's 161 (AlSi₄₅N₆₉H₄₄Cl₂), in a periodic cell of 13.16 by 13.16 Å at 120° (1.50 nm²) that is 27.5 Å high.", "dft": "Plane-wave PAW DFT in our DFT code, with a cutoff of 510 eV (around which the plane waves fade out), the Γ point alone, Gaussian smearing of 0.01 eV and a dipole correction. Each gas is one molecule in a box, at the same cutoff. Structures were converged on r²SCAN+rVV10's own forces, to 0.03 eV/Å unless a doubt says otherwise, by our optimiser, in which a learned potential only chooses the next point. Each energy is then a single point with a search for lower electronic states, magnetic ones included. The values in HSE06-D3(BJ), rev-vdW-DF2, RPBE and ωB97M-V are such single points on r²SCAN+rVV10's structures, and not those methods' own minima or saddles. RPBE has no dispersion term, so can put a state that dispersion binds, as it does a large adsorbed molecule, far too high.", "search": "Paths were searched with the potential PET-MAD (PET-MAD-S 1.6, learned from r²SCAN without spin), with D3(BJ) added. From 2 choices of reacting atoms it relaxed 224 poses with the bonds half made, tried to climb from 40 of them to saddles, and drove the bonds from 20 other starts, and found 20 paths, repeats included. A second learned potential made 150 further searches for saddles and relaxed 200 poses of the adsorbed gas. The path that is given began as the second potential's proposal. 10 of the lowest paths were then tried in DFT. The record gives one that runs downhill from the gas if there is one, and otherwise the lowest, preferring those without side reactions. Each saddle has a negative curvature in DFT, and was followed down on both sides. A lower path, or another reaction altogether, may exist. Any barrier between the gas and the path's start wasn't searched for in DFT.", "zero_point_terms": "They are harmonic, from the vibrations of 18 atoms at and around the reacting bonds, with all the others held. Each is for r²SCAN+rVV10's own states, and needn't suit a method whose value is between others.", "warnings": "The optimiser's points go through the program's interface for dynamics, which can warn of a trajectory's energy whenever the search jumps to an unrelated structure. A real change of electronic state at a given structure shows against its single point, and is then listed as a doubt."}, "known_errors": ["This sort of step missed our check against measurements. Against 4 measured apparent activation energies, of silanes with silica's OH and of water with Al–CH₃, with zero-point terms added, r²SCAN+rVV10 was off by 0.27 eV on average (31% of their mean size), and too low in 2. On the same structures the error was 0.26 eV (30%) in HSE06-D3(BJ), 0.28 eV (33%) in rev-vdW-DF2, 0.48 eV (56%) in RPBE. Of 5 differences over 0.3 eV between those cases, r²SCAN+rVV10 had the right sign in 3, and was off by 0.45 eV (55%) on average. One reference was measured in supercritical CO₂, and one is our slope through two measured rates. No barrier of a metal precursor, or on a nitride, was checked. As a rough test of energies, one molecule's ligand exchanges in r²SCAN+rVV10 released this share of a whole cycle's measured heat, which includes the film's condensation: 72% for Al₂O₃.", "In 97 random steps of this kind, searched with one potential, a second search with twice the tries found a path more than 0.1 eV lower, or one with no barrier, in 16, where barriers averaged 0.9 eV. Three slower ones hadn't ended, and neither search can find a mechanism that wasn't among its routes.", "On our structures, mostly of non-metals, VASP's single points repeated 133 of r²SCAN+rVV10's barriers to 0.008 eV on average (1% of their mean size), and 159 reaction energies to 0.012 eV (1%). A finer k-mesh moved such values by under 0.01 eV on average (under 1%), and by 0.17 eV at most.", "Energies are electronic ones, extrapolated to no smearing, with no zero-point, thermal or entropy terms and no spin–orbit coupling. They hold for this slab and coverage, and the slab's size wasn't varied for this case."], "doubts": ["Some of these results are doubtful; see the notes after them."], "reacting_bonds": {"site_and_mechanism": "at the grafted Al, with NH₃ taking the proton", "bonds_to_form": ["Al159–N162"], "bonds_to_break": ["N162–H163", "Al159–Cl160"], "pairs_that_the_search_drew_together": ["H163–N166", "H163–Cl160"]}, "outcome": "Two saddles were found on the path. The path's largest rise is from intermediate 1 to the products apart.", "values": [{"quantity": "barrier, for a part of the step, with further reactions", "definition": "The energy of saddle 2 less that of intermediate 1. It's the path's largest rise from a minimum to a later saddle. It isn't that of the equation as written, since other bonds have changed too (in intermediate 1, Al159–Cl161 parted).", "eV": {"r²SCAN+rVV10": 0.51, "HSE06-D3(BJ)": 0.62, "rev-vdW-DF2": 0.51, "RPBE": 0.64, "ωB97M-V": 0.59}, "agreement": "The slab's 4 methods with dispersion span 0.11 eV, or 22% of r²SCAN+rVV10's value.", "zero_point_term_to_add_eV": {"r²SCAN+rVV10": -0.1}}, {"quantity": "saddle's energy from the gas, for a part of the step", "definition": "The energy of saddle 1 less that of the reactants apart. It's negative where the saddle lies below the gas's level. In RPBE, another of the path's saddles or minima gives a larger value, which is the one given.", "eV": {"r²SCAN+rVV10": -0.41, "HSE06-D3(BJ)": -0.42, "rev-vdW-DF2": -0.35, "RPBE": 0.27, "ωB97M-V": -0.34}, "agreement": "The slab's 4 methods with dispersion agree on the sign, and span 0.08 eV, or 20% of r²SCAN+rVV10's value. RPBE, without dispersion, has the opposite sign to r²SCAN+rVV10.", "zero_point_term_to_add_eV": {"r²SCAN+rVV10": 0.13}}, {"quantity": "reverse barrier, for a part of the step, out of an earlier well, with further reactions", "definition": "The energy of saddle 1 less that of intermediate 1. It's the largest such rise on the way back from the path's end. Intermediate 1 comes before the step's own change is complete, and from the path's end back to it the largest rise is only 0.02 eV in r²SCAN+rVV10. It isn't that of the equation as written, since other bonds have changed too (in intermediate 1, Al159–Cl161 parted).", "eV": {"r²SCAN+rVV10": 0.69, "HSE06-D3(BJ)": 0.71, "rev-vdW-DF2": 0.66, "RPBE": 0.51, "ωB97M-V": 0.61}, "agreement": "The slab's 4 methods with dispersion span 0.10 eV, or 14% of r²SCAN+rVV10's value.", "zero_point_term_to_add_eV": {"r²SCAN+rVV10": -0.07}}, {"quantity": "largest rise, with further reactions", "definition": "Each method's own largest rise from one state to a later one, between the reactants and the products, among the states that it calculated. In r²SCAN+rVV10 it's from intermediate 1 to the products apart. It isn't that of the equation as written, since other bonds have changed too (in intermediate 1, Al159–Cl161 parted).", "eV": {"r²SCAN+rVV10": 1.73, "HSE06-D3(BJ)": 1.83, "rev-vdW-DF2": 1.61, "RPBE": 1.08, "ωB97M-V": 1.71}, "agreement": "The slab's 4 methods with dispersion span 0.22 eV, or 13% of r²SCAN+rVV10's value.", "zero_point_term_to_add_eV": {"r²SCAN+rVV10": -0.19}}, {"quantity": "adsorption energy", "definition": "The energy of the path's start less that of the reactants apart. It's negative where the gas binds. The value includes a change of the surface's own, in which N133–Al159 parted. Only places near the reacting sites were searched.", "eV": {"r²SCAN+rVV10": -0.8, "HSE06-D3(BJ)": -0.84, "rev-vdW-DF2": -0.71, "RPBE": -0.11, "ωB97M-V": -0.71}, "agreement": "The slab's 4 methods with dispersion agree on the sign, and span 0.13 eV, or 16% of r²SCAN+rVV10's value. RPBE, without dispersion, has the same sign as r²SCAN+rVV10.", "zero_point_term_to_add_eV": {"r²SCAN+rVV10": 0.16}}, {"quantity": "reaction energy", "definition": "The energy of the products apart less that of the reactants apart. It's negative where the step releases energy. The surface after was relaxed from this path's end, and may not be in its lowest form.", "eV": {"r²SCAN+rVV10": 0.63, "HSE06-D3(BJ)": 0.7, "rev-vdW-DF2": 0.6, "RPBE": 0.72, "ωB97M-V": 0.75}, "agreement": "The slab's 4 methods with dispersion agree on the sign, and span 0.15 eV, or 24% of r²SCAN+rVV10's value. RPBE, without dispersion, has the same sign as r²SCAN+rVV10.", "zero_point_term_to_add_eV": {"r²SCAN+rVV10": 0.01}}, {"quantity": "reaction energy to the lowest product found", "definition": "The same equation's energy, to the lowest product of a separate search over sites and conformers, which a learned potential proposed and DFT relaxed. No path to that product was calculated. This case's series take this value. Its route or site, before it relaxed: at the grafted Al, with NH₃ taking the proton. In it Al159 is bonded to N162, N101, N133, N152 and Cl160; N162 is bonded to H164, H165 and Al159.", "eV": {"r²SCAN+rVV10": 0.45, "HSE06-D3(BJ)": 0.51, "rev-vdW-DF2": 0.42, "RPBE": 0.54, "ωB97M-V": 0.6}, "agreement": "The slab's 4 methods with dispersion agree on the sign, and span 0.18 eV, or 40% of r²SCAN+rVV10's value. RPBE, without dispersion, has the same sign as r²SCAN+rVV10."}, {"quantity": "reaction energy before anything leaves", "definition": "The energy of the path's end less that of the reactants apart.", "eV": {"r²SCAN+rVV10": -0.61, "HSE06-D3(BJ)": -0.56, "rev-vdW-DF2": -0.54, "RPBE": 0.22, "ωB97M-V": -0.42}, "agreement": "The slab's 4 methods with dispersion agree on the sign, and span 0.19 eV, or 31% of r²SCAN+rVV10's value. RPBE, without dispersion, has the opposite sign to r²SCAN+rVV10.", "zero_point_term_to_add_eV": {"r²SCAN+rVV10": 0.17}}, {"quantity": "desorption energy of what leaves", "definition": "The energy of the products apart less that of the path's end. It includes the surface's relaxation afterwards, and no barrier to it was searched for.", "eV": {"r²SCAN+rVV10": 1.24, "HSE06-D3(BJ)": 1.26, "rev-vdW-DF2": 1.14, "RPBE": 0.49, "ωB97M-V": 1.18}, "agreement": "The slab's 4 methods with dispersion agree on the sign, and span 0.12 eV, or 10% of r²SCAN+rVV10's value. RPBE, without dispersion, has the same sign as r²SCAN+rVV10.", "zero_point_term_to_add_eV": {"r²SCAN+rVV10": -0.16}}], "notes": ["Where two minima follow each other on the path, the saddle between them wasn't located. They can differ in conformation or in bonding.", "No rate is given, since the barrier or the vibrations that were calculated don't support one."], "states": {"about": "All of these are r²SCAN+rVV10's, unless a key names another method. An atom's number is its place in the cell, and a bonded neighbour is any atom within about 1.3 times the sum of the covalent radii, which at a saddle can be a mere contact. Energies count from the surface before the step, with any arriving gas far away. An imaginary wavenumber is from DFT's curvature along a direction that the optimiser's model gave, so its size is a lower limit. Stiff vibrations are the harmonic ones above 1300 cm⁻¹, of the atoms around the reacting bonds alone. A slab's gap and edges are those of the whole thin slab at its k-points, surface states and underside included, so they aren't the material's own. Where a molecule has no bound empty level, its LUMO is a state of its box. The dipole is the whole cell's, and is positive where its positive end is on top.", "in_order": [{"state": "the surface before the step", "is": "a minimum", "lengths_Å": {"Al159–Cl160": 2.2}, "stiff_vibrations_per_cm": [1551, 1572, 3428, 3433, 3508, 3511], "bonded_neighbours_Å": {"Al159": "N101 1.85, N152 2.15, N133 2.18, Cl161 2.20, Cl160 2.20", "Cl160": "Al159 2.20"}, "bader_charges_e": {"Al159": 2.51, "Cl160": -0.85}, "gap_eV": {"r²SCAN+rVV10": 4.12, "HSE06-D3(BJ)": 4.69}, "band_edges_from_the_vacuum_eV": {"r²SCAN+rVV10": {"highest_filled": -5.14, "lowest_empty": -1.03}, "HSE06-D3(BJ)": {"highest_filled": -5.74, "lowest_empty": -1.06}}, "dipole_e_Å": 0.02}, {"state": "the first arriving gas", "is": "a molecule of NH₃", "lengths_Å": {"N162–H163": 1.01}, "stiff_vibrations_per_cm": [1669, 1671, 3472, 3592, 3593], "bonded_neighbours_Å": {"N162": "H164 1.01, H163 1.01, H165 1.01", "H163": "N162 1.01"}, "bader_charges_e": {"N162": -1.05, "H163": 0.35}, "homo_lumo_gap_eV": {"r²SCAN+rVV10": 6.23, "HSE06-D3(BJ)": 6.76}}, {"state": "the second arriving gas", "is": "a molecule of NH₃", "stiff_vibrations_per_cm": [1669, 1671, 3472, 3592, 3593], "bonded_neighbours_Å": {"N166": "H168 1.01, H167 1.01, H169 1.01"}, "bader_charges_e": {"N166": -1.05}, "homo_lumo_gap_eV": {"r²SCAN+rVV10": 6.23, "HSE06-D3(BJ)": 6.76}}, {"state": "the path's start", "is": "a minimum", "energy_eV": -0.8, "lengths_Å": {"Al159–N162": 4.06, "N162–H163": 1.01, "Al159–Cl160": 2.26, "H163–N166": 4.91, "H163–Cl160": 5.63}, "bonded_neighbours_Å": {"Al159": "N101 1.90, N152 1.97, N142 2.04, Cl161 2.23, Cl160 2.26", "Cl160": "Al159 2.26", "N162": "H163 1.01, H165 1.02, H164 1.02", "H163": "N162 1.01", "N166": "H167 1.01, H169 1.02, H168 1.02"}, "bader_charges_e": {"Al159": 2.52, "Cl160": -0.85, "N162": -1.12, "H163": 0.35, "N166": -1.15, "sum over the atoms from the gas": 0.0}, "gap_eV": {"r²SCAN+rVV10": 3.97, "HSE06-D3(BJ)": 4.53}, "dipole_e_Å": 0.13, "other_bonds_since_the_reactants": "N142–Al159 formed, and N133–Al159 parted"}, {"state": "saddle 1", "is": "a saddle", "energy_eV": -0.41, "lengths_Å": {"Al159–N162": 2.94, "N162–H163": 1.01, "Al159–Cl160": 2.3, "H163–N166": 2.9, "H163–Cl160": 3.85}, "angles_deg": {"H163–N162–Al159": 129, "Cl160–Al159–N162": 82}, "imaginary_wavenumber_per_cm": 100, "bonded_neighbours_Å": {"Al159": "N101 1.93, N152 1.99, N142 2.04, Cl160 2.30, Cl161 2.30", "Cl160": "Al159 2.30", "N162": "H165 1.01, H163 1.01, H164 1.02", "H163": "N162 1.01", "N166": "H169 1.01, H168 1.02, H167 1.02"}, "bader_charges_e": {"Al159": 2.52, "Cl160": -0.85, "N162": -1.12, "H163": 0.35, "N166": -1.1}, "gap_eV": {"r²SCAN+rVV10": 3.94, "HSE06-D3(BJ)": 4.51}, "dipole_e_Å": 0.11, "other_bonds_since_the_reactants": "N142–Al159 formed, and N133–Al159 parted"}, {"state": "intermediate 1", "is": "a minimum", "energy_eV": -1.1, "lengths_Å": {"Al159–N162": 1.96, "N162–H163": 1.02, "Al159–Cl160": 2.31, "H163–N166": 4.63, "H163–Cl160": 2.71}, "bonded_neighbours_Å": {"Al159": "N101 1.91, N152 1.95, N162 1.96, N142 2.00, Cl160 2.31, Si89 2.67", "Cl160": "Al159 2.31", "N162": "H163 1.02, H164 1.03, H165 1.04, Al159 1.96", "H163": "N162 1.02", "N166": "H169 1.01, H167 1.01, H168 1.02"}, "bader_charges_e": {"Al159": 2.52, "Cl160": -0.85, "N162": -1.36, "H163": 0.41, "N166": -1.11}, "gap_eV": {"r²SCAN+rVV10": 4.17, "HSE06-D3(BJ)": 4.76}, "dipole_e_Å": -0.13, "other_bonds_since_the_reactants": "N142–Al159 formed, and N133–Al159 and Al159–Cl161 parted"}, {"state": "intermediate 2", "is": "a minimum", "energy_eV": -0.85, "lengths_Å": {"Al159–N162": 1.95, "N162–H163": 1.03, "Al159–Cl160": 4.12, "H163–N166": 2.93, "H163–Cl160": 3.54}}, {"state": "saddle 2", "is": "a saddle", "energy_eV": -0.59, "lengths_Å": {"Al159–N162": 1.91, "N162–H163": 1.39, "Al159–Cl160": 4.63, "H163–N166": 1.23, "H163–Cl160": 3.41}, "angles_deg": {"H163–N162–Al159": 122, "Cl160–Al159–N162": 63}, "imaginary_wavenumber_per_cm": 570, "bonded_neighbours_Å": {"Al159": "N101 1.84, N162 1.91, N152 2.04, N133 2.35, Cl161 2.23", "Cl160": "none", "N162": "H164 1.02, H165 1.02, Al159 1.91", "H163": "N166 1.23", "N166": "H169 1.01, H168 1.03, H167 1.04, H163 1.23"}, "bader_charges_e": {"Al159": 2.52, "Cl160": -0.81, "N162": -1.4, "H163": 0.53, "N166": -1.16}, "gap_eV": {"r²SCAN+rVV10": 3.84, "HSE06-D3(BJ)": 4.38}, "dipole_e_Å": 0.17}, {"state": "the path's end", "is": "a minimum", "energy_eV": -0.61, "lengths_Å": {"Al159–N162": 1.89, "N162–H163": 1.66, "Al159–Cl160": 4.66, "H163–N166": 1.1, "H163–Cl160": 3.34}, "bonded_neighbours_Å": {"Al159": "N101 1.84, N162 1.89, N152 2.05, N133 2.37, Cl161 2.24", "Cl160": "none", "N162": "H164 1.02, H165 1.02, Al159 1.89", "H163": "N166 1.10", "N166": "H169 1.01, H168 1.04, H167 1.06, H163 1.10"}, "bader_charges_e": {"Al159": 2.51, "Cl160": -0.8, "N162": -1.44, "H163": 0.52, "N166": -1.17}, "gap_eV": {"r²SCAN+rVV10": 3.91, "HSE06-D3(BJ)": 4.45}, "dipole_e_Å": 0.15}, {"state": "the surface after the step", "is": "a minimum", "lengths_Å": {"Al159–N162": 1.84}, "bonded_neighbours_Å": {"Al159": "N162 1.84, N101 1.85, N152 2.18, N133 2.21, Cl161 2.23", "N162": "H164 1.01, H165 1.01, Al159 1.84"}, "bader_charges_e": {"Al159": 2.52, "N162": -1.51}, "gap_eV": {"r²SCAN+rVV10": 3.92, "HSE06-D3(BJ)": 4.48}, "band_edges_from_the_vacuum_eV": {"r²SCAN+rVV10": {"highest_filled": -4.77, "lowest_empty": -0.85}, "HSE06-D3(BJ)": {"highest_filled": -5.37, "lowest_empty": -0.89}}, "dipole_e_Å": 0.32}, {"state": "the leaving gas", "is": "a molecule of NH₄Cl", "lengths_Å": {"H163–N166": 1.57, "H163–Cl160": 1.38}, "stiff_vibrations_per_cm": [1658, 1659, 1719, 3477, 3606, 3607], "bonded_neighbours_Å": {"Cl160": "H163 1.38", "H163": "Cl160 1.38", "N166": "H167 1.01, H169 1.01, H168 1.01"}, "bader_charges_e": {"Cl160": -0.56, "H163": 0.43, "N166": -1.05}, "homo_lumo_gap_eV": {"r²SCAN+rVV10": 6.23, "HSE06-D3(BJ)": 6.56}}]}, "structures": {"about": "Positions in Å of the reacting groups and the atoms that hold them, with the vacuum along +z. The slab is periodic in its plane, so two bonded atoms may be printed a cell apart. The minima and saddles are r²SCAN+rVV10's.", "the path's start": "N101 4.69 10.06 13.01; N133 1.68 8.99 14.53; N142 4.37 12.00 14.61; N152 6.71 8.84 14.39; Al159 5.37 10.23 14.78; Cl160 6.81 11.17 16.23; Cl161 4.31 8.96 16.27; N162 2.04 11.45 16.73; H163 1.33 11.66 17.43; H164 1.69 10.67 16.17; H165 2.83 11.07 17.24; N166 4.52 14.88 15.55; H167 4.50 14.60 16.53; H168 5.34 15.47 15.40; H169 3.71 15.47 15.39", "saddle 1": "N101 4.61 9.98 13.02; N133 1.63 8.99 14.54; N142 4.68 12.05 14.43; N152 6.79 8.96 14.42; Al159 5.22 10.13 14.85; Cl160 6.44 10.98 16.60; Cl161 4.38 8.30 15.95; N162 2.97 10.98 16.53; H163 2.72 11.92 16.81; H164 2.15 10.50 16.18; H165 3.30 10.48 17.35; N166 4.53 14.17 16.55; H167 5.22 13.49 16.87; H168 5.03 14.83 15.96; H169 4.23 14.69 17.37", "saddle 2": "N101 4.59 10.10 12.98; N133 2.31 9.08 14.43; N142 4.29 12.68 14.32; N152 6.66 8.95 14.47; Al159 4.65 9.26 14.61; Cl160 8.76 10.02 16.60; Cl161 4.45 7.31 15.68; N162 4.66 10.36 16.17; H163 5.63 11.34 16.37; H164 3.77 10.79 16.38; H165 4.81 9.72 16.95; N166 6.55 12.10 16.67; H167 7.32 11.48 17.00; H168 6.97 12.60 15.87; H169 6.29 12.77 17.39", "the path's end": "N101 4.59 10.09 12.98; N133 2.29 9.07 14.43; N142 4.30 12.69 14.32; N152 6.66 8.94 14.48; Al159 4.64 9.27 14.63; Cl160 8.77 9.96 16.68; Cl161 4.43 7.29 15.65; N162 4.64 10.35 16.17; H163 5.82 11.50 16.41; H164 3.74 10.77 16.40; H165 4.82 9.73 16.96; N166 6.69 12.11 16.67; H167 7.44 11.41 16.94; H168 7.11 12.60 15.85; H169 6.49 12.75 17.42"}, "notes_on_the_results": {"doubts": ["Al159–Cl160 parted between intermediate 1 and intermediate 2, where no saddle was located, so the saddles given are those of other parts of the step.", "By intermediate 1, Al159–Cl161 parted too. The equation doesn't show that, and the energies include it.", "The barrier counts from intermediate 1, in which a bond has already changed, and which lies 0.30 eV below the whole adsorbed gas."]}, "run_times": ["search for the lowest product with the learned potential PET-MAD and D3(BJ), 2 runs (163 to 169 atoms): 715 to 866 s each on 16 vCPUs (AMD EPYC).", "first guesses at the step's saddles with the learned potential PET-MAD and D3(BJ), 2 runs (163 to 169 atoms): 937 to 974 s each on 16 vCPUs (AMD EPYC).", "relaxations with a learned potential, and not DFT, 3 runs (161 to 169 atoms): 32 to 67 s each on one shared H100.", "checks of the proposed structures with the learned potential PET-MAD and D3(BJ), 3 runs (163 to 169 atoms): 40 to 839 s each on 8 vCPUs (AMD EPYC, Intel Xeon).", "r²SCAN+rVV10 relaxation in our DFT code, with the learned potential PET-MAD choosing the steps, 15 runs (159 to 169 atoms): 32 to 402 s each on 16 vCPUs (AMD EPYC, Intel Xeon).", "r²SCAN+rVV10 single point in our DFT code, with a search for lower electronic states, 21 runs (159 to 169 atoms): 38 to 216 s each on 16 vCPUs (AMD EPYC, Intel Xeon, Intel Xeon 6975P-C).", "r²SCAN+rVV10 relaxation of a molecule in our DFT code, with the learned potential PET-MAD choosing the steps, 3 runs (4 to 6 atoms): 14 to 67 s each on 8 vCPUs (AMD EPYC, Intel Xeon).", "r²SCAN+rVV10 single point of a molecule in our DFT code, with a search for lower electronic states, 3 runs (4 to 6 atoms): 14 to 76 s each on 8 vCPUs (AMD EPYC, Intel Xeon).", "search for the step's paths with the learned potential PET-MAD and D3(BJ) (169 atoms): 15,368 s on 16 vCPUs (AMD EPYC).", "searches for saddles and their ends with a learned potential, and not DFT, 3 runs (169 atoms): 27 to 704 s each on one shared H100.", "turning groups about their bonds, with no energies: 3 s on 4 vCPUs (Intel Xeon).", "r²SCAN+rVV10 search for saddles and their ends in our DFT code, with the learned potential PET-MAD choosing the steps (169 atoms): 4,798 s on 16 vCPUs (Intel Xeon).", "rev-vdW-DF2 single point in our DFT code, with a search for lower electronic states, 2 runs (161 to 163 atoms): 140 to 207 s each on 16 vCPUs (Intel Xeon).", "RPBE single point in our DFT code, with a search for lower electronic states, 2 runs (161 to 163 atoms): 44 to 77 s each on 16 vCPUs (AMD EPYC, Intel Xeon).", "HSE06-D3(BJ) single point in our DFT code, with a search for lower electronic states, 2 runs (161 to 163 atoms): 17 to 26 s each on one H100.", "ωB97M-V single point in our DFT code, with a search for lower electronic states, 2 runs (161 to 163 atoms): 25 to 30 s each on one H100.", "rev-vdW-DF2 single point of a molecule in our DFT code, with a search for lower electronic states, 2 runs (4 to 6 atoms): 11 to 13 s each on 8 vCPUs (AMD EPYC).", "RPBE single point of a molecule in our DFT code, with a search for lower electronic states, 2 runs (4 to 6 atoms): 7 s each on 8 vCPUs (AMD EPYC).", "HSE06-D3(BJ) single point of a molecule in our DFT code, with a search for lower electronic states, 2 runs (4 to 6 atoms): 15 to 17 s each on 8 vCPUs (AMD EPYC).", "ωB97M-V single point of a molecule in our DFT code, with a search for lower electronic states, 2 runs (4 to 6 atoms): 38 to 41 s each on 8 vCPUs (AMD EPYC).", "rev-vdW-DF2 single points on 6 structures in our DFT code, with a search for lower electronic states (169 atoms): 912 s on 16 vCPUs (Intel Xeon).", "RPBE single points on 6 structures in our DFT code, with a search for lower electronic states (169 atoms): 407 s on 16 vCPUs (Intel Xeon).", "HSE06-D3(BJ) single points on 6 structures in our DFT code, with a search for lower electronic states (169 atoms): 133 s on one H100.", "ωB97M-V single points on 6 structures in our DFT code, with a search for lower electronic states (169 atoms): 168 s on one H100.", "r²SCAN+rVV10 force constants by finite differences in our DFT code, 7 runs (161 to 169 atoms): 552 to 2,885 s each on 16 vCPUs (AMD EPYC, Intel Xeon).", "r²SCAN+rVV10 force constants by finite differences in our DFT code, 2 runs (4 to 6 atoms): 47 to 82 s each on 8 vCPUs (AMD EPYC)."]}